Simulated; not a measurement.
{"formula": "CaNi2Sb2", "space_group": "I4/mmm", "property": "Bader charges", "method": {"name": "r²SCAN, with Bader's analysis of the density", "program": "our DFT code", "known_error": "In our tests on over 100 crystals, our DFT code's and VASP's mean charges of an element differed by 0.01 e in the median, and by about 0.3 e at most, in perchlorates, where our DFT code's match a calculation with all the electrons."}, "notes": ["A Bader charge is not an oxidation state: in a salt it's usually smaller, and in an alloy it also counts how the atoms share the space.", "Our own script averages the atoms' charges, and gives any maximum of the density on a bond between two like atoms of a non-metal or metalloid to those atoms.", "Electrons between the atoms, as in an electride, count as an atom's unless the density has a maximum there.", "The values leave out spin–orbit coupling."], "caution": "The crystal's structure or ground state is in some doubt; see the notes after the results.", "structure": {"cell": {"a": 4.344, "c": 10.697}, "sites": [["Ca", "2a", 0, 0, 0], ["Ni", "4d", 0, 0.5, 0.25], ["Sb", "4e", 0, 0, 0.3638]], "relaxed_in": "r²SCAN", "starting_structure": "a calculated one from the Open Quantum Materials Database"}, "values": {"mean_charges_e": {"Ca": 1.43, "Ni": -0.28, "Sb": -0.43}, "mean_basin_volumes_Å3": {"Ca": 14.7, "Ni": 15.7, "Sb": 27.4}}, "ground_state": {"method": "r²SCAN", "program": "our DFT code", "energy_above_hull_meV_per_atom": 35, "magnetic_order": "none"}, "notes_on_the_results": {"notes": ["The remaining notes are on the crystal's structure and ground state.", "Another structure of this formula, one from Alexandria in space group P4/nmm, lies 22 meV per atom below the crystal."]}, "run_times": {"this_property": ["Our DFT code, r²SCAN single point with Bader charges (5 atoms, 864 k-points): 20 s on 4 vCPUs (Intel Xeon)."]}}